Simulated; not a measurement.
{"reaction": "WF4Cl2 → WF4Cl + Cl", "what": "Loss of Cl from dichlorotetrafluorotungsten as a radical, in the gas", "about": "Each species is calculated as one uncharged molecule in vacuum, in its lowest form found, whatever its form in a real solid, liquid or vapour. Molecules are chosen to fill series, and some have never been made.", "series": ["Loss of Cl from WCl2Z4 as a radical, in the gas", "Loss of Cl from WClₙF₆₋ₙ as a radical, in the gas"], "method": {"program": "The DFT code, in Gaussian basis sets, with all electrons and scalar relativity (X2C).", "structures": "Shapes, conformers and spins were searched with the learned potential OrbMol-v2. The lowest few of each spin were then relaxed in PBE0-D3(BJ), which also gave the harmonic vibrations. That used x2c-TZVPPall on C and H, and the energies' basis on other atoms.", "energies": "Single points on those structures, each with a search for lower electronic states, in x2c-TZVPPall (quadruple zeta from K on) with added diffuse functions, and with no counterpoise correction. Open shells are unrestricted, and so is a singlet where that lowers it. Each species has the spin that is lowest in ωB97M-V, which is the main method. ωB97M(2) is a double hybrid. Its second-order term can fail badly for a partly filled d shell, above all in the first row.", "CCSD(T)": "On restricted Hartree–Fock orbitals, in x2c-TZVPPall, plus MP2's change on going to x2c-QZVPPall with added diffuse functions. Hf to Hg instead have cc-pwCVTZ-PP and cc-pwCVQZ-PP, with core potentials. The valence is correlated, with any shells just under it, and the rest is frozen. It isn't extrapolated to a complete basis.", "thermal_terms": "An ideal gas at 1 bar, of rigid rotors with PBE0-D3(BJ)'s unscaled harmonic vibrations. The entropy of modes under about 100 cm⁻¹ is damped by Grimme's formula. Only one conformer counts, so entropies and free energies of floppy molecules are rough. All the methods share these terms, and the spin–orbit shift.", "charges_and_bond_orders": "Intrinsic charges and spin populations come from the DFT code's own form of intrinsic atomic orbitals, and bond orders are Wiberg–Mayer indices in similar orbitals.", "spin_orbit_coupling": "Its shift is that of self-consistent two-component PBE0, in a triple-zeta basis with spin–orbit core potentials on heavy atoms. A light degenerate radical has its first-order lowering instead, and a free F, Cl or Br atom has its hydride's shift plus that lowering (an atom's from the DFT code's built-in PBE atom)."}, "check_against_measurements": "On 30 measured transition metals' bond enthalpies (nearly all to F, Cl or methyl, and none of them to Zr or Hf), ωB97M-V is off by a mean of 18 kJ/mol (4.8%), and passes the marks that were set beforehand. Its changes between like molecules are 23% off, and 47 of the 49 clear ones have the right sign. The other methods' mean errors are PBE0-D3(BJ) 3.7%, r²SCAN-D4 6.2%, ωB97M(2) 5.3%, CCSD(T) 3.8% on 25. CCSD(T)'s leaves out 1 case with a free Cu atom or opposed spins, withheld by a rule made after this check showed that such values can be far off.", "check_of_the_search": "Of 139 random reactions that were searched again, with 2.5 times the effort and other random starts, 0 of 263 species and 2 of 32 saddles came out over 4 kJ/mol lower. The largest fall in a barrier was 41 kJ/mol (13%). The reaction enthalpies moved by a mean of 0.1 kJ/mol (0.04%). That leaves out 1 whose repeat hadn't ended.", "products_less_reactants": {"enthalpy_at_298_K_kJ_per_mol": {"ωB97M-V": 269.5, "PBE0-D3(BJ)": 289.2, "r²SCAN-D4": 324.4, "ωB97M(2)": 285.4, "CCSD(T)": 277.3}, "agreement": "The 5 values agree on its sign. They span 55 kJ/mol, or 20% of ωB97M-V's.", "its_parts_kJ_per_mol": {"ωB97M-V electronic energy": 280.9, "spin–orbit shift": -8.9, "PBE0-D3(BJ) zero-point energy": -5.4, "heating to 298 K": 2.8}, "PBE0-D3(BJ)_entropy_at_298_K_J_per_mol_K": 158, "ωB97M-V_Gibbs_energy_at_1_bar_kJ_per_mol": {"298 K": 222, "500 K": 190, "700 K": 158}, "D3(BJ)_dispersion's_part_of_PBE0's_value_kJ_per_mol": 7.1}, "the_broken_bond_in_PBE0-D3(BJ)": {"ligand": "Cl", "distances_Å": {"W–Cl": 2.269}, "bond_order": 0.94, "relaxed_force_constant_N_per_m": 265, "ligand's_intrinsic_charge_e": -0.23, "ligand's_Bader_charge_e": -0.43, "electronic_energy_to_part_the_unrelaxed_fragments_kJ_per_mol": 390, "their_relaxation_afterwards_kJ_per_mol": {"the rest": -89, "the ligand": 0}}, "ceilings_on_the_rate": {"method": "A rough ceiling, as no path was searched: the equilibrium constant, times the rate at which the two products would rejoin if every collision of hard spheres 5 Å across did so, and at most kT/h. A barrier to rejoining, a change of spin or the need to line up makes the real rate lower, perhaps by powers of ten. It's the forward rate alone, in the high-pressure limit, so a small molecule at a reactor's pressure can be far slower, and a surface far faster. The rates aren't checked against measurements, and an error of 10 kJ/mol changes one 8-fold at 300 °C. The methods share their entropies, whose error can be tenfold too, and isn't in the spread.", "200 °C": {"log10_of_the_rate_per_s": {"ωB97M-V": -11.6, "PBE0-D3(BJ)": -13.8, "r²SCAN-D4": -17.7, "ωB97M(2)": -13.4, "CCSD(T)": -12.5}, "spread_across_methods_in_powers_of_ten": 6.1, "in_ωB97M-V": {"set_by": "the products' parting", "ΔH_kJ_per_mol": 269, "log10_of_the_prefactor_of_exp(−ΔH/RT)_per_s": 18.1}}, "300 °C": {"log10_of_the_rate_per_s": {"ωB97M-V": -6.5, "PBE0-D3(BJ)": -8.3, "r²SCAN-D4": -11.5, "ωB97M(2)": -7.9, "CCSD(T)": -7.2}, "spread_across_methods_in_powers_of_ten": 5.0, "in_ωB97M-V": {"set_by": "the products' parting", "ΔH_kJ_per_mol": 269, "log10_of_the_prefactor_of_exp(−ΔH/RT)_per_s": 18.1}}, "400 °C": {"log10_of_the_rate_per_s": {"ωB97M-V": -2.8, "PBE0-D3(BJ)": -4.4, "r²SCAN-D4": -7.1, "ωB97M(2)": -4.1, "CCSD(T)": -3.4}, "spread_across_methods_in_powers_of_ten": 4.3, "in_ωB97M-V": {"set_by": "the products' parting", "ΔH_kJ_per_mol": 269, "log10_of_the_prefactor_of_exp(−ΔH/RT)_per_s": 18.1}}}, "species": [{"species": "WF4Cl2", "name": "dichlorotetrafluorotungsten", "formula": "Cl2F4W", "spin": "singlet", "starts_relaxed": {"by the learned potential": 16, "by DFT, until clearly higher": 4}, "in_PBE0-D3(BJ)": {"bonds_to_the_centre": [{"ligand": "F", "count": 4, "distances_Å": {"W–F": 1.836}, "bond_order": 0.82, "relaxed_force_constant_N_per_m": 489, "ligand's_intrinsic_charge_e": -0.41}, {"ligand": "Cl", "count": 2, "distances_Å": {"W–Cl": 2.269}, "bond_order": 0.94, "relaxed_force_constant_N_per_m": 265, "ligand's_intrinsic_charge_e": -0.23}], "angles_degrees": {"Cl–W–Cl": [180], "Cl–W–F": [90], "F–W–F": [90, 180]}, "centre's_charge_e": {"intrinsic": 2.1, "Bader": 3.26}, "dipole_moment_D": 0.0, "highest_filled_level_eV": -10.36, "orbital_gap_eV": 5.43, "zero_point_energy_kJ_per_mol": 32.3, "entropy_at_298_K_J_per_mol_K": 383, "strongest_harmonic_infrared_bands_[cm⁻¹,km/mol]": [[210, 28], [249, 82], [399, 212], [700, 473]], "atoms_Å": "W 0.000 0.000 0.000; F -0.346 1.791 0.215; F -0.547 -0.312 1.725; F 0.348 -1.790 -0.214; F 0.545 0.312 -1.726; Cl 2.124 0.323 0.731; Cl -2.124 -0.324 -0.731"}}, {"species": "WF4Cl", "name": "chlorotetrafluorotungsten", "formula": "ClF4W", "spin": "doublet", "⟨S²⟩_in_ωB97M-V": 0.753, "starts_relaxed": {"by the learned potential": 16, "by DFT, until clearly higher": 6}, "in_PBE0-D3(BJ)": {"bonds_to_the_centre": [{"ligand": "F", "count": 2, "distances_Å": {"W–F": 1.812}, "bond_order": 0.88, "relaxed_force_constant_N_per_m": 525, "ligand's_intrinsic_charge_e": -0.4}, {"ligand": "F", "count": 2, "distances_Å": {"W–F": 1.885}, "bond_order": 0.73, "relaxed_force_constant_N_per_m": 440, "ligand's_intrinsic_charge_e": -0.5}, {"ligand": "Cl", "count": 1, "distances_Å": {"W–Cl": 2.221}, "bond_order": 1.09, "relaxed_force_constant_N_per_m": 320, "ligand's_intrinsic_charge_e": -0.22}], "angles_degrees": {"Cl–W–F": [92, 113], "F–W–F": [89, 134, 176]}, "centre's_charge_e": {"intrinsic": 2.03, "Bader": 2.92}, "centre's_intrinsic_spin_population": 0.84, "dipole_moment_D": 0.1, "highest_filled_level_eV": -6.95, "orbital_gap_eV": 3.29, "zero_point_energy_kJ_per_mol": 27.0, "entropy_at_298_K_J_per_mol_K": 376, "strongest_harmonic_infrared_bands_[cm⁻¹,km/mol]": [[168, 20], [436, 44], [655, 265], [719, 193], [749, 60]], "atoms_Å": "W 0.000 0.000 0.000; F -1.334 -0.760 -0.962; F 1.255 -0.847 -1.122; F 0.934 1.544 -0.163; F -1.292 0.919 1.018; Cl 0.626 -1.217 1.749"}}, {"species": "Cl", "name": "chlorine atom", "formula": "Cl", "smiles": "[Cl]", "spin": "doublet", "⟨S²⟩_in_ωB97M-V": 0.752}], "run_times": ["search over shapes, conformers and spins, with the learned potential OrbMol-v2, 2 runs (6 to 7 atoms): 23 s each on 4 vCPUs (AMD EPYC).", "PBE0-D3(BJ) relaxations and vibrations, in the DFT code, 3 runs (1 to 7 atoms): 5 to 1,831 s each on 4 vCPUs (AMD EPYC, Intel Xeon).", "single points in four functionals, with PBE0's charges and bond orders, in the DFT code, 3 runs (1 to 7 atoms): 7 to 205 s each on 4 vCPUs (AMD EPYC, Intel Xeon).", "PBE0 single points without and with spin–orbit coupling, in the DFT code, 3 runs (2 to 7 atoms): 3 to 72 s each on 4 vCPUs (AMD EPYC).", "CCSD(T) in a triple-zeta basis, and MP2 in a quadruple-zeta one, in the DFT code, 2 runs (6 to 7 atoms): 102 to 398 s each on 16 vCPUs (AMD EPYC).", "CCSD(T) in a triple-zeta basis, and MP2 in a quadruple-zeta one, in the DFT code (1 atoms): 4 s on 4 vCPUs (AMD EPYC).", "PBE0-D3(BJ) single points of the two unrelaxed fragments, in the DFT code (6 atoms): 27 s on 4 vCPUs (AMD EPYC)."]}